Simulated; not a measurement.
{"formula": "C", "crystal": "diamond", "space_group": "Fd-3m", "property": "how much a point defect lowers the lattice thermal conductivity", "of": {"defect": "I on C's site", "site": "8a (0.125, 0.125, 0.125)", "charge": 1, "unpaired_electrons": 0, "guest's_distance_from_that_site_in_r²SCAN_Å": 0.27, "masses_amu": {"I": 126.9, "C": 12.0}, "1e20_per_cm3_as_percent_of_the_atoms": 0.056}, "series": ["Defects on C's site in diamond, at a charge of +1, as scatterers of heat", "I on C's site in diamond, at each charge, as a scatterer of heat", "I on C's site in different crystals, at a charge of +1, as a scatterer of heat"], "method": {"programs": "VASP 6.6.1 for the forces, phono3py 4.13 for three-phonon scattering and the Boltzmann equation, FourPhonon 1.3 for four-phonon scattering, and our own scripts for the sum over the three lowest branches, isotope scattering (by Tamura's formula), relaxations, force constants and T-matrix", "steps": ["The defect's spin and starting structure were taken from a separate search of ours in VASP, among several structures. By that search's energies in r²SCAN, set against HSE06's band edges, this is its stable charge for Fermi levels from 2.01 to 3.33 eV above the valence-band top, in a gap of 5.3 eV.", "It was relaxed in r²SCAN in supercells of 64 and 216 sites, and from r²SCAN's structure in HSE06 and in PBEsol in 64, each at that method's own lattice constants, in a uniform background charge. Since one k-point can distort a defect in the small supercell, r²SCAN relaxed it there with 4 symmetric ones, and the force that one alone then leaves was taken out of the other two methods' relaxations. Its distances and stretching constants are given for the large supercell in r²SCAN, and for the small one in the other two.", "In each of those, force constants were calculated for the guest and its first neighbours, and for any far-moved or spin-bearing atoms and their neighbours, by moves of ±0.02 Å, with symmetry used for equivalent atoms. In r²SCAN's small supercell that was done for the nearest 17 atoms, out to about the second neighbours, and every method takes the outer ones' part from there. HSE06 and PBEsol take the change from the small supercell to the large one from r²SCAN. Further out, to about 7 Å, the change in the force constants comes from the defect's strain and the pure crystal's third-order constants.", "Each phonon's rate of scattering is the T-matrix's, which holds to all orders for one defect in an endless crystal (after Mingo and others, 2010). It's averaged over the defect's orientations, multiplied by the concentration, and added to the phonon's other rates. A rate that is given for a frequency is a weighted mean over the phonons within about 12% of it, each scaled to it as the fourth power (or within about 20% and as the square, for the pure crystal's). So near a sharp resonance it can be far from the rate at that very frequency. Mass and bonds interfere, so their separate parts don't add up to the whole. A resonance here is a frequency at which one scattering channel's phase shift rises through an odd multiple of π/2, where that channel scatters as strongly as it can. It may be sharp or very broad, and is counted only if the shift goes on by at least 0.1π before it falls back. The shifts are found with the crystal's spectrum smoothed over about 0.2% of its highest frequency, so a resonance that needs a sharper feature of that spectrum, such as a flat band's edge, isn't counted. In 200 tests on coarser grids of frequencies and wavevectors, 96% gave the same result within 3%. In the others the lowest resonance moved by up to 60%, or was found on only one grid.", "The pure crystal was relaxed in each method, at 0 K and with no thermal expansion. HSE06's was relaxed in r²SCAN with the hybrid's change in the forces and stress added, as found in a supercell of 64 atoms.", "Its harmonic force constants come from moving each atom by ±0.02 Å, in r²SCAN in a supercell of 216 atoms. HSE06's and PBEsol's are those, plus the method's own difference from r²SCAN in 64 atoms. Each supercell has one k-point, away from Γ, and a cutoff of 420 eV.", "Its third- and fourth-order constants were fitted to the forces in small, randomly shaken supercells, in r²SCAN and in PBEsol. HSE06 has no fit of its own. It takes r²SCAN's, with the third order multiplied by 1.06, the ratio of the two methods' cubic forces in one shaken supercell.", "The conductivity is the lattice's alone, with three-phonon, four-phonon and natural isotope scattering, and is a mean over directions unless one is named. Relaxation times were summed over a mesh of 29,791 wavevectors, except in the three lowest branches, which our own script summed over 6,000 distinct ones that crowd towards Γ. There the three- and four-phonon rates are interpolated, with the three-phonon ones near Γ calculated on meshes two and four times as fine. For longer waves than were calculated, both are taken to fall as the square of the frequency. What the full solution of the Boltzmann equation adds to the relaxation times' result was taken from a mesh of 9,261 wavevectors, and the tunnelling between branches was added."], "known_error": "This method missed our pass mark against measurements at 300 K. For 11 impurities that give few free carriers, r²SCAN's added thermal resistivity is typically off by a factor of 1.6, either way, where the mark was 1.5. The worst three are off by 2.5 to 3, and the conductivity itself typically by 22%. Of 21 pairs of their samples that differ clearly, 15 are in the right order. A twelfth impurity gave no result. It's much worse for dopants that give free carriers. For five in Si, 3C-SiC and GaN, the measured added resistivity is typically four times r²SCAN's, and can be far more, probably because the carriers' own scattering is left out. So these values aren't those of a crystal with that many free carriers. The change in the force constants is cut off beyond the nearest atoms, in every method alike. Against r²SCAN's own forces for a frozen sound wave, on ten dopants, that put the bonds' part of the scattering off by about 10% in the middle of the acoustic band, and by a typical factor of 1.5 (2.7 at worst) at the lowest frequencies tested, either way. Against published calculations of 12 defects, r²SCAN's added resistivity is within 40% for nine. For three shallow dopants it's about two to four times smaller than theirs, which we haven't explained."}, "results": {"r²SCAN": {"mean_conductivity_at_300_K_without_free_carriers_W_per_m_K": {"pure": 2250, "1e17 per cm³": 2210, "1e18 per cm³": 1990, "1e19 per cm³": 1190, "1e20 per cm³": 339, "1e21 per cm³": 82.7}, "defects_per_cm3_that_lower_it_by": {"a tenth": 8.1e+17, "half": 1.1e+19}, "with_1e20_defects_per_cm3": {"fall_at_300_K_percent": 85, "added_thermal_resistivity_at_300_K_m_K_per_kW": 2.5, "conductivity_at_300_K_with_part_of_the_scattering_W_per_m_K": {"the change of mass alone": 508, "the change of the bonds alone": 459}, "other_conductivities_W_per_m_K": {"at 200 K": {"pure": 4770, "with_defects": 451}, "at 400 K": {"pure": 1540, "with_defects": 324}, "at 600 K": {"pure": 964, "with_defects": 307}, "with boundaries that limit free paths to 20 nm, at 300 K": {"pure": 77.9, "with_defects": 56.6}, "with boundaries that limit free paths to 100 nm, at 300 K": {"pure": 314, "with_defects": 132}, "with boundaries that limit free paths to 1000 nm, at 300 K": {"pure": 1220, "with_defects": 210}}, "below_which_half_of_the_heat_is_carried_by_relaxation_times_at_300_K": {"frequency_THz": {"pure": 14}, "free_path_nm": {"pure": 500}}, "mean_scattering_rates_of_phonons_at_300_K_per_ns": {"4 THz": {"by_the_defects": 17, "by_their_mass_alone": 7.6, "by_their_bonds_alone": 2.1, "in_the_pure_crystal": 4.3}, "6 THz": {"by_the_defects": 1100, "by_their_mass_alone": 160, "by_their_bonds_alone": 14, "in_the_pure_crystal": 8.7}, "8 THz": {"by_the_defects": 200, "by_their_mass_alone": 830, "by_their_bonds_alone": 76, "in_the_pure_crystal": 13}, "12 THz": {"by_the_defects": 130, "by_their_mass_alone": 99, "by_their_bonds_alone": 270, "in_the_pure_crystal": 19}, "16 THz": {"by_the_defects": 160, "by_their_mass_alone": 59, "by_their_bonds_alone": 160, "in_the_pure_crystal": 21}, "24 THz": {"by_the_defects": 170, "by_their_mass_alone": 76, "by_their_bonds_alone": 150, "in_the_pure_crystal": 40}}}, "lowest_resonance": {"frequency_THz": 5.9}, "the_guest's_neighbours": [{"to": "3 C", "distance_Å": 1.93, "stretching_constant_eV_per_Å2": 21.9}, {"to": "1 C", "distance_Å": 1.99, "stretching_constant_eV_per_Å2": 17.4}], "C's_neighbours_in_the_pure_crystal": [{"to": "4 C", "distance_Å": 1.54, "stretching_constant_eV_per_Å2": 13.8}], "principal_stiffnesses_against_moving_that_atom_alone_eV_per_Å2": {"I": [40.5, 54.5, 54.5], "C in the pure crystal": [46.2, 46.2, 46.2]}}, "HSE06": {"mean_conductivity_at_300_K_without_free_carriers_W_per_m_K": {"pure": 2510, "1e17 per cm³": 2460, "1e18 per cm³": 2190, "1e19 per cm³": 1280, "1e20 per cm³": 362, "1e21 per cm³": 86.9}, "defects_per_cm3_that_lower_it_by": {"a tenth": 7e+17, "half": 1e+19}, "with_1e20_defects_per_cm3": {"fall_at_300_K_percent": 86, "added_thermal_resistivity_at_300_K_m_K_per_kW": 2.4, "conductivity_at_300_K_with_part_of_the_scattering_W_per_m_K": {"the change of mass alone": 539, "the change of the bonds alone": 492}, "other_conductivities_W_per_m_K": {"at 200 K": {"pure": 5440, "with_defects": 475}, "at 400 K": {"pure": 1700, "with_defects": 349}, "at 600 K": {"pure": 1060, "with_defects": 335}, "with boundaries that limit free paths to 20 nm, at 300 K": {"pure": 79.3, "with_defects": 58.3}, "with boundaries that limit free paths to 100 nm, at 300 K": {"pure": 323, "with_defects": 138}, "with boundaries that limit free paths to 1000 nm, at 300 K": {"pure": 1300, "with_defects": 220}}, "below_which_half_of_the_heat_is_carried_by_relaxation_times_at_300_K": {"frequency_THz": {"pure": 14}, "free_path_nm": {"pure": 580}}, "mean_scattering_rates_of_phonons_at_300_K_per_ns": {"4 THz": {"by_the_defects": 18, "by_their_mass_alone": 7.0, "by_their_bonds_alone": 2.5, "in_the_pure_crystal": 3.3}, "6 THz": {"by_the_defects": 1100, "by_their_mass_alone": 140, "by_their_bonds_alone": 18, "in_the_pure_crystal": 6.9}, "8 THz": {"by_the_defects": 230, "by_their_mass_alone": 900, "by_their_bonds_alone": 110, "in_the_pure_crystal": 11}, "12 THz": {"by_the_defects": 130, "by_their_mass_alone": 100, "by_their_bonds_alone": 260, "in_the_pure_crystal": 17}, "16 THz": {"by_the_defects": 160, "by_their_mass_alone": 60, "by_their_bonds_alone": 140, "in_the_pure_crystal": 19}, "24 THz": {"by_the_defects": 160, "by_their_mass_alone": 75, "by_their_bonds_alone": 140, "in_the_pure_crystal": 38}}}, "lowest_resonance": {"frequency_THz": 5.8}, "the_guest's_neighbours": [{"to": "3 C", "distance_Å": 1.9, "stretching_constant_eV_per_Å2": 24.7}, {"to": "1 C", "distance_Å": 1.97, "stretching_constant_eV_per_Å2": 18.5}], "C's_neighbours_in_the_pure_crystal": [{"to": "4 C", "distance_Å": 1.53, "stretching_constant_eV_per_Å2": 15.6}], "principal_stiffnesses_against_moving_that_atom_alone_eV_per_Å2": {"I": [43.0, 56.4, 56.4], "C in the pure crystal": [48.9, 48.9, 48.9]}}, "PBEsol": {"mean_conductivity_at_300_K_without_free_carriers_W_per_m_K": {"pure": 2220, "1e17 per cm³": 2180, "1e18 per cm³": 1980, "1e19 per cm³": 1220, "1e20 per cm³": 353, "1e21 per cm³": 83.4}, "defects_per_cm3_that_lower_it_by": {"a tenth": 8.8e+17, "half": 1.3e+19}, "with_1e20_defects_per_cm3": {"fall_at_300_K_percent": 84, "added_thermal_resistivity_at_300_K_m_K_per_kW": 2.4, "conductivity_at_300_K_with_part_of_the_scattering_W_per_m_K": {"the change of mass alone": 508, "the change of the bonds alone": 470}, "other_conductivities_W_per_m_K": {"at 200 K": {"pure": 4770, "with_defects": 460}, "at 400 K": {"pure": 1510, "with_defects": 338}, "at 600 K": {"pure": 934, "with_defects": 317}, "with boundaries that limit free paths to 20 nm, at 300 K": {"pure": 79.5, "with_defects": 58.8}, "with boundaries that limit free paths to 100 nm, at 300 K": {"pure": 319, "with_defects": 140}, "with boundaries that limit free paths to 1000 nm, at 300 K": {"pure": 1210, "with_defects": 226}}, "below_which_half_of_the_heat_is_carried_by_relaxation_times_at_300_K": {"frequency_THz": {"pure": 14}, "free_path_nm": {"pure": 490}}, "mean_scattering_rates_of_phonons_at_300_K_per_ns": {"4 THz": {"by_the_defects": 25, "by_their_mass_alone": 8.3, "by_their_bonds_alone": 2.3, "in_the_pure_crystal": 4.1}, "6 THz": {"by_the_defects": 900, "by_their_mass_alone": 200, "by_their_bonds_alone": 17, "in_the_pure_crystal": 8.2}, "8 THz": {"by_the_defects": 120, "by_their_mass_alone": 700, "by_their_bonds_alone": 100, "in_the_pure_crystal": 13}, "12 THz": {"by_the_defects": 110, "by_their_mass_alone": 92, "by_their_bonds_alone": 210, "in_the_pure_crystal": 19}, "16 THz": {"by_the_defects": 150, "by_their_mass_alone": 58, "by_their_bonds_alone": 170, "in_the_pure_crystal": 22}, "24 THz": {"by_the_defects": 170, "by_their_mass_alone": 80, "by_their_bonds_alone": 140, "in_the_pure_crystal": 42}}}, "lowest_resonance": {"frequency_THz": 5.5}, "the_guest's_neighbours": [{"to": "3 C", "distance_Å": 1.93, "stretching_constant_eV_per_Å2": 21.0}, {"to": "1 C", "distance_Å": 1.97, "stretching_constant_eV_per_Å2": 18.3}], "C's_neighbours_in_the_pure_crystal": [{"to": "4 C", "distance_Å": 1.54, "stretching_constant_eV_per_Å2": 14.2}], "principal_stiffnesses_against_moving_that_atom_alone_eV_per_Å2": {"I": [37.6, 49.4, 49.4], "C in the pure crystal": [45.1, 45.1, 45.1]}}}, "agreement": "At 300 K, 1e20 of these defects per cm³ lower the mean conductivity by 85% in r²SCAN, 86% in HSE06 and 84% in PBEsol. So the methods agree closely on the added resistivity, whose largest value is 1.06 times the smallest. Beside that of the C that it replaces, the guest's mean stiffness is 8% higher in r²SCAN, 6% higher in HSE06 and 1% higher in PBEsol. In every method the changes of mass and of the bonds scatter about equally. The lowest resonance is at 5.9 THz in r²SCAN, 5.8 THz in HSE06 and 5.5 THz in PBEsol.", "structure": {"host": {"cell_in_Å": {"r²SCAN": {"a": 3.561}, "HSE06": {"a": 3.543}, "PBEsol": {"a": 3.555}}, "sites_in_r²SCAN": [["C", "8a", 0.125, 0.125, 0.125]], "origin_choice": 2, "starting_structure": "a measured one from the Crystallography Open Database"}, "the_guest's_place_in_r²SCAN_as_fractions_of_the_cell": [0.081, 0.08, 0.169], "nearby_atoms_in_r²SCAN_in_Å_from_the_guest_with_x_along_a_and_y_in_the_plane_of_a_and_b": [["I", 0.0, 0.0, 0.0], ["C", 1.39, -0.94, 0.94], ["C", -0.94, 1.39, 0.94], ["C", -0.94, -0.94, -1.39], ["C", 1.15, 1.15, -1.15], ["C", -1.68, -1.68, -0.23], ["C", -1.68, 0.23, 1.68], ["C", 0.23, -1.68, 1.68], ["C", 0.14, 2.04, 1.69], ["C", 0.14, -1.69, -2.04], ["C", -1.69, 0.14, -2.04], ["C", -1.69, 2.04, -0.14], ["C", 2.04, -1.69, -0.14], ["C", 2.04, 0.14, 1.69], ["C", -0.71, -0.71, 2.52], ["C", -0.71, -2.52, 0.71], ["C", -2.52, -0.71, 0.71]]}, "notes": {"on all the methods": ["These values are for this defect alone, spread at random, with no clusters or precipitates. The higher concentrations may be far more than the crystal can dissolve.", "A charged defect comes with free carriers or with other defects that balance its charge, and their own scattering is left out, as is any heat that carriers conduct. For a shallow dopant, the free carriers can scatter more than the dopant does.", "Spin–orbit coupling is left out.", "In r²SCAN, the added resistivity at 1e20 per cm³ changes by 1.4% without the finest mesh of wavevectors, by relaxation times, and by 0.12% if the second neighbours' own force constants come from the strain alone.", "In the small supercell, one k-point leaves a force of up to 0.56 eV/Å in r²SCAN on the structure that was relaxed with several. So the defect feels its periodic images strongly there, and the other methods' differences from r²SCAN are less sure.", "The pure crystal's own force constants and scattering rates were calculated once beforehand, in 65 core-hours, which the runs below leave out.", "VASP prints its BRMIX warning once in a charged cell's first, rough run, since that starts from neutral atoms' density. That one is harmless."], "on r²SCAN": ["Left free, it lost some of the symmetry of r²SCAN's structure in the small supercell, but gained only 2 meV by that. The single k-point lacks that symmetry too and is the likely cause, so it was relaxed again with the symmetry held, and that is the structure used."], "on HSE06": ["Force constants that should be equal differ from their mean by up to 1.86 eV/Å², or 3.8% of a host atom's stiffness, so they are rough.", "Left free, it lost some of the symmetry of r²SCAN's structure in the small supercell, but gained under 1 meV by that. The single k-point lacks that symmetry too and is the likely cause, so it was relaxed again with the symmetry held, and that is the structure used."], "on PBEsol": ["Force constants that should be equal differ from their mean by up to 1.65 eV/Å², or 3.7% of a host atom's stiffness, so they are rough.", "Left free, it lost some of the symmetry of r²SCAN's structure in the small supercell, but gained only 1 meV by that. The single k-point lacks that symmetry too and is the likely cause, so it was relaxed again with the symmetry held, and that is the structure used."]}, "run_times": ["r²SCAN relaxation in VASP (64 atoms): 162 s on 32 vCPUs (AMD EPYC).", "r²SCAN relaxation in VASP, 3 runs (64 to 216 atoms): 38 to 711 s each on 16 vCPUs (AMD EPYC).", "r²SCAN force constants in VASP, 5 runs (64 to 216 atoms): 632 to 1,981 s each on 16 vCPUs (AMD EPYC).", "the change in the force constants, and the supercell's stability, 7 runs: 2 s each on 4 vCPUs (AMD EPYC, Intel Xeon).", "the T-matrix, and the Boltzmann equation in phono3py, 3 runs: 346 to 367 s each on 16 vCPUs (AMD EPYC, Intel Xeon).", "the scattering's phase shifts, for any resonances, 3 runs: 95 to 99 s each on 16 vCPUs (Intel Xeon).", "HSE06 relaxation in VASP, 2 runs (64 atoms): 151 to 205 s each on 16 vCPUs (AMD EPYC, Intel Xeon).", "HSE06 force constants in VASP, 2 runs (64 atoms): 908 to 1,209 s each on 16 vCPUs (AMD EPYC, Intel Xeon).", "PBEsol relaxation in VASP, 2 runs (64 atoms): 37 to 69 s each on 16 vCPUs (AMD EPYC).", "PBEsol force constants in VASP, 2 runs (64 atoms): 184 to 466 s each on 16 vCPUs (AMD EPYC)."]}